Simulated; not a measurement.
{"film": "amorphous In–Ga–Zn oxide (In:Ga:Zn = 3:1:1)", "defect": "one F in place of an O", "series": "F atoms in place of O in amorphous In–Ga–Zn oxide (In:Ga:Zn = 3:1:1), from site to site", "method": "Plane-wave PAW DFT in our DFT code, at the one k-point (¼, ¼, ¼) and at the film's own fixed lattice. r²SCAN found the structures, with the middle of a smooth cutoff at 330 eV in the searches and then at 540 eV. HSE06, DD-PBE0 and HISS are single points at those structures, at 510 eV. DD-PBE0 has 1/ε∞ = 0.26 of exact exchange, by the film's calculated ε∞, and HISS is a double range-separated hybrid. An even number of electrons was relaxed without spin, and then tested for a lower magnetic state in r²SCAN, but not in the hybrids. \"HSE06, relaxed\" is no single point, but has each structure converged again in HSE06. At each charge DFT relaxed starting structures about the site. Where a first round of those gave a form of the wanted sort, with an even number of electrons, a learned potential proposed more. The lowest form of that sort was taken, which needn't be the lowest in the cell. Where hops were searched, it then settled, step by step, into any lower minimum that it reaches with its charge kept, either over less than 0.2 eV or, if that minimum is no hop away, by a way no higher than its lowest hop. The film wasn't annealed about it. At +1 it's the ion F⁻ at the chosen O's site, or within 2.5 Å of it. At −1, r²SCAN searched for a form that traps two further electrons on metals, of which one lies within 4.2 Å of that site or of the ion. Where there is none, or the level (+1/−1) lies over the conduction edge, it's a shallow donor as far as this search shows, and any such trap is at most metastable. Its starts had the ion at or beside its site, so that form and level are for an ion that has had no time to diffuse away. Parting into a neutral vacancy and a distant ion is often lower, and is estimated apart, where both were calculated. That adds the vacancy's formation energy to that of the added ion that is its cell's lowest in r²SCAN, with no interaction or barrier. Charge 0 wasn't searched, since all three traps of one electron that we tested gave it to the band in a larger cell. A formation energy has the Fermi level at the same method's conduction edge, counts F from ½F₂ and O from ½O₂ at rest, and has Kumagai and Oba's correction for a charge's images. A level (q/q′) is the Fermi level at which those charges' lowest forms tie. Unless they say otherwise, levels are counted from the same method's conduction edge in the perfect cell, with its atoms at rest, so a positive one is in the band. The valence edge is that cell's highest filled level, and a level under it means that the holes would rather be in the band. Two charges' forms may lie at different places, and what is calculated from both then includes the energy of that move. The edges are from a 2×2×2 mesh through Γ. Electrons that spread over more than a quarter of the atoms are the band's, and give no value. Atoms' charges and spins, lengths and harmonic wavenumbers are r²SCAN's, the last with all but the defect's own atoms held. A free energy adds the ideal gases, those atoms' modes and an O₂'s spin states, less the chosen O's three modes for each O of the film that those atoms include or replace, and no other change in the film's vibrations or edges. To see whether the glass itself had relaxed, each of r²SCAN's forms was undone and relaxed, which can miss a gain. A form one hop away wasn't, and may include one. It's the end of a hop that was recorded, and others may end lower. In, Ga and Zn count as bonded to O, F or N within 2.65, 2.35 and 2.5 Å, and to Cl within 0.35 more. Two anions are bonded within 2.1 Å, or 2.3 with Cl. A metal's count of O leaves out an added O₂. Its bond to O is broken or made if it passes that length by 0.15 Å on both sides. Coordinates are in Å from the middle of the defect's anions, or from the O that has most of a lone hole, as are a form's distances to the chosen site and to other forms. The film's change leaves out any atom that is added or taken out, with its bonds.", "film's_making": "The film is modelled by 8 cubic, periodic and stoichiometric cells of 168 atoms, with no surface and no hydrogen of their own. A learned potential cooled each from a melt, at 10 K/ps from 1,900 to 700 K, at no pressure. r²SCAN relaxed the cells to zero pressure, though a cube keeps a shear stress of about 1 GPa, and aged them: it put a vacancy (neutral, and +2) or a proton at each O, or a hydride beside each metal atom, relaxed, undid that and relaxed again, and kept any form that was over 0.04 eV lower with no O–O or metal–metal bond. A wider search can still find lower ones. A sputtered or ALD film isn't made so, and its structure may differ.", "known_errors": "At 30 sites of ten such defects in three compositions, r²SCAN's search was repeated with up to twice the starts and other random shakes. Of their 55 forms, 51 kept their energy within 0.05 eV. The other four differed by 0.3 to 0.5 eV (20 to 35% of r²SCAN's mean gap), two each way, so a search can miss a lower form. The two that fell were among the five traps beside F or Cl, so the level (+1/−1) may well be too high, there by 0.15 eV. In cells four times as large, relaxed again in r²SCAN at the lower cutoff and with no new search, 55 formation energies moved by 0.13 eV, and 39 levels by 0.12 (root mean squares; both about 9% of that gap). Those of charged added O, of two holes and of two trapped electrons moved by up to 0.5. At the same structures, 16 r²SCAN levels differed in VASP by 0.04 eV, and 47 formation energies by 0.08 (root mean squares; 3 and 6% of that gap). From each method's conduction edge, 27 two-electron levels of added O, and of N, F or Cl in an O's place, lay on average 0.60 eV higher in r²SCAN than in the RPA with G₀W₀'s edge, and 0.42 higher in HSE06 (20 and 14% of G₀W₀'s gap). DD-PBE0's and HISS's differed from the RPA's by 2 and 4% of it (root mean squares).", "lab_check": "No energy or level of this defect in an amorphous film was compared with a measurement, so those and their trends with composition are unchecked. In crystals, the enthalpies of making ZnF₂ and GaF₃ from their metals' oxides and F₂, with O₂ given off, were compared with measured ones, at 298 K and with r²SCAN's harmonic modes. HSE06's were 2.5% off (0.05 eV for each F; a root mean square), within our bar of 0.2 eV, r²SCAN's and DD-PBE0's 3%, and HISS's 6%. In crystalline In₂O₃ and ZnO, r²SCAN's search found no form that traps further electrons. That agrees with measured films of In₂O₃ and (Mg,Zn)O, in which F is a shallow donor, though most of their F gives no carrier. HSE06's gap of amorphous InGaZnO₄ is 21% under measured ones, and DD-PBE0's and HISS's are 8 to 9% over.", "cell": {"atoms": "In42 Ga14 Zn14 O98", "side_Å": 12.97, "film's_density_g/cm³": 6.27}, "site": "cell 8, site 108 (In2Zn), an O that was chosen at random, apart from its cell's others, though its defect then led to a lower form of the cell", "that_O_in_the_perfect_film": {"its_metals_(and_how_many_O_each_has)": "Zn at 1.92 Å (4 O), In at 2.06 Å (5 O), In at 2.08 Å (5 O)", "Bader_charge_e": -1.3, "electron's_potential_energy_over_the_mean_at_O_eV": 0.07, "atoms_within_3.5_Å_of_it_xyz": "O 0.00 0.00 0.00; Zn -0.01 1.91 0.11; In 1.47 -0.52 -1.34; In -1.79 -0.94 0.51; O -0.57 -2.60 0.98; In 0.73 -1.70 2.37; O -3.00 0.55 -0.21; O 3.07 -0.43 0.10; O -1.42 -0.85 2.67; O 1.70 2.59 0.76; O -0.64 2.71 -1.56; O 2.08 1.33 -2.10; O -0.87 2.60 1.81; O 1.73 0.02 2.87; O 1.64 -2.57 -1.44; Zn -1.45 1.09 2.91; Zn -2.55 1.72 -1.65"}, "cell's_gap_eV": {"r²SCAN": 1.11, "HSE06": 2.15, "DD-PBE0": 2.94, "HISS": 3.03, "HSE06, relaxed": 2.22}, "calculated_static_permittivity_in_the_correction": 13.9, "charges": [{"charge": "+1", "starting_structures": "26, of which 1 went to another place or bonding", "it_is": "a fluoride ion", "its_anions": [{"atom": "F", "its_metals_(and_how_many_O_each_has)": "Zn at 1.95 Å (3 O), In at 2.16 Å (5 O), In at 2.26 Å (4 O)", "Bader_charge_e": -0.8}], "from_the_chosen_site_Å": 0.69, "film's_change": {"furthest_move": "O by 1.19 Å", "move_over_0.5_Å": "2 O", "bonds_broken": "1 In–O", "bonds_made": "2 In–O"}, "atoms_within_3.5_Å_xyz": "F 0.00 0.00 0.00; Zn 0.24 1.87 0.51; In 1.64 -1.15 -0.80; In -1.57 -1.36 0.89; O 0.26 -2.31 0.77; O -0.43 2.39 -1.18; O -2.78 0.13 0.24; O 2.30 0.79 -1.51; O -1.44 0.28 -2.52; Zn -2.33 1.32 -1.22; In 0.44 1.14 -2.74; O 1.94 2.20 1.30; O -0.65 2.18 2.28; O 0.96 -1.16 -2.87; O 3.16 -0.96 0.69; O -1.17 -1.32 2.98", "its_own_atoms'_wavenumbers_cm⁻¹": [463, 324, 170], "formation_energy_eV": {"r²SCAN": -1.49, "HSE06": -1.3, "DD-PBE0": -0.97, "HISS": -0.95, "HSE06, relaxed": -1.26}, "of_which_the_images'_correction_in_r²SCAN_eV": 0.1, "to_add_for_a_free_energy_eV": {"against": "1 bar of F₂ and 0.2 bar of O₂", "100 °C": -0.05}}, {"charge": "−1", "starting_structures": "37, of which 25 shared their charge with a band, or had no bond to hold it", "it_is": "a fluoride ion, with two electrons trapped near it", "its_anions": [{"atom": "F", "its_metals_(and_how_many_O_each_has)": "In at 2.17 Å (4 O), Zn at 2.18 Å (4 O), In at 2.36 Å (5 O)", "Bader_charge_e": -0.8}], "trapped_electrons": {"of_the_highest_filled_level": "Zn with 3 O has 18% (and gains 0.43 e), In with 5 O has 16% (and gains 0.54 e)", "closest_of_those_metals": "Zn–In at 2.71 Å, against 3.20 in the perfect film"}, "from_the_chosen_site_Å": 3.51, "film's_change": {"furthest_move": "O by 1.01 Å", "move_over_0.5_Å": "2 O", "bonds_made": "1 In–O"}, "atoms_within_3.5_Å_xyz": "F 0.00 0.00 0.00; In 0.59 1.12 1.76; Zn -0.23 -1.97 0.90; In -1.96 -0.23 -1.29; O -0.56 -0.56 2.45; O -0.42 -0.17 -2.66; O -1.62 -2.24 -0.49; O 2.43 0.22 1.79; O -0.46 2.77 1.17; O -3.01 0.66 0.30; O 1.58 -2.74 0.41; Ga -0.04 1.66 -2.85; O 0.80 2.79 -1.75; In -2.65 -0.04 2.22; O -1.96 1.80 -2.23", "its_own_atoms'_wavenumbers_cm⁻¹": [373, 239, 173], "trapped_electrons'_Kohn–Sham_level_from_the_conduction_edge_eV": {"r²SCAN": -0.04, "HSE06": -0.49, "DD-PBE0": -1.19, "HISS": -0.89, "HSE06, relaxed": -0.64}, "formation_energy_eV": {"r²SCAN": -0.1, "HSE06": -0.24, "DD-PBE0": -0.56, "HISS": -0.42, "HSE06, relaxed": -0.29}, "of_which_the_images'_correction_in_r²SCAN_eV": 0.08, "to_add_for_a_free_energy_eV": {"against": "1 bar of F₂ and 0.2 bar of O₂"}}], "between_the_charges'_forms_in_r²SCAN_Å": {"+1 and −1": 3.5}, "levels_from_the_conduction_edge_eV": {"(+1/−1)": {"r²SCAN": 0.7, "HSE06": 0.53, "DD-PBE0": 0.2, "HISS": 0.26, "HSE06, relaxed": 0.48}}, "stablest_of_these_charges_at_the_conduction_edge,_before_any_hop": {"r²SCAN": "+1", "HSE06": "+1", "DD-PBE0": "+1", "HISS": "+1", "HSE06, relaxed": "+1"}, "those_methods_agree_on_it": true, "notes": ["Adding this defect and undoing it lowered the cell by 0.26 eV in r²SCAN, so the search began again from the lower cell, in which the chosen O may have moved, and all values are counted from that.", "At charge −1 the ion lies 3.5 Å from its site, so that form may be better seen as an added ion near a neutral vacancy.", "At charge −1, in r²SCAN, the highest filled level lies over the conduction edge or within 0.3 eV of it, so in a larger cell the band may take its electrons.", "In r²SCAN, HSE06, DD-PBE0, HISS and relaxed HSE06 it's a shallow donor here, unless the ion can leave its site behind, and this form at −1 is at most metastable."], "note_on_the_runs": "A run of rough relaxations has up to four, with the time of all and the steps of the longest.", "run_times": ["rough r²SCAN relaxations of a search, in our DFT code, 67 runs (168 atoms): 110 to 4,809 s each on 4 vCPUs (AMD EPYC, Intel Xeon).", "relaxations with a learned potential, and not DFT, 2 runs (168 atoms): 8 to 9 s each on one shared H100.", "r²SCAN relaxation and single point, in our DFT code, 4 runs (168 atoms): 165 to 304 s each on 8 vCPUs (AMD EPYC).", "single points in HSE06, DD-PBE0, HISS, with the search for lower states, in our DFT code, 3 runs (168 atoms): 40 to 57 s each on one H100.", "HSE06 relaxation and single point, in our DFT code, 3 runs (168 atoms): 24 to 46 s each on one H100.", "r²SCAN force constants by finite differences, in our DFT code, 3 runs (168 atoms): 252 to 402 s each on 8 vCPUs (AMD EPYC, Intel Xeon).", "the molecule F₂ in each method, with its modes, in our DFT code (2 atoms): 148 s on 8 vCPUs (AMD EPYC).", "the molecule O₂ in each method, in our DFT code (2 atoms): 46 s on one H200.", "rough r²SCAN relaxations of a search, in our DFT code (168 atoms): 62 s on 8 vCPUs (AMD EPYC).", "single points in r²SCAN, HSE06, DD-PBE0, HISS, with the search for lower states, in our DFT code (168 atoms): 128 s on one H100.", "single points in HSE06, with the search for lower states, in our DFT code (168 atoms): 43 s on one H100."]}